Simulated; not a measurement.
{"formula": "TlAgCo2Cl6", "space_group": "C2/c", "property": "magnetic ground state among collinear orders", "method": {"name": "r²SCAN+U+rVV10 (U = 2.3 eV on Co)", "program": "dft", "known_error": "On oxides and halides with a U in our tests, it told rightly whether a magnet has a net moment or is an antiferromagnet in 158 of 184, missed measured ordered moments by 0.3 μB on average, and gave an order to 10 of 11 that really have none. Its competing phases and elements may have used any of our builds. Put on one zero, their energies agreed within 0.13 meV per atom in nine of ten, but about one magnetic run in fifty ended in another state."}, "notes": ["The moments are spins alone, and a site's is that within a sphere whose radius is about 0.4 of its atom's shortest bond.", "A label such as Cl1 counts that element's sites, in the structure's order.", "The values with spin–orbit coupling rest on a further run, with no atom moved and the spins started along c. All the others leave it out.", "In our tests on five chlorides and bromides, the gap in r²SCAN with a U was up to 1.5 eV too narrow."], "caution": "Some of these results are doubtful; see the notes after them.", "values": {"magnetic_order": "antiferromagnetic", "kind_of_order_is_decided_in_this_method": true, "net_moment_μB_per_formula_unit": 0.0, "site_moments_μB": {"Co": [2.56, -2.56], "Cl1": [0.04, -0.04], "Cl3": [0.05, -0.05]}, "with_spin_orbit": {"sizes_of_spin_moments_μB": {"Co": 2.56}}, "without_it_on_the_same_k_points": {"sizes_of_spin_moments_μB": {"Co": 2.57}}, "list_of_orders": [{"order": "the ground state's order (spins opposed in all of the Co–Co pairs at 4.07 Å, all at 4.92 Å and none at 5.57 Å)", "energy_meV_per_magnetic_atom": -13.3}, {"order": "spins opposed in all of the Co–Co pairs at 4.07 Å, none at 4.92 Å and all at 5.57 Å", "energy_meV_per_magnetic_atom": -13.0}, {"order": "spins opposed in all of the Co–Co pairs at 4.07 Å, all at 4.92 Å and all at 5.57 Å", "energy_meV_per_magnetic_atom": -12.9}, {"order": "spins opposed in all of the Co–Co pairs at 4.07 Å, none at 4.92 Å and none at 5.57 Å", "energy_meV_per_magnetic_atom": -12.8}, {"order": "parallel spins", "energy_meV_per_magnetic_atom": 0}]}, "structure": {"cell": {"a": 13.094, "b": 11.486, "c": 6.991, "beta": 106.37}, "sites": [["Tl", "4e", 0, 0.1989, 0.25], ["Ag", "4e", 0, 0.6115, 0.25], ["Co", "8f", 0.2132, 0.0912, 0.7561], ["Cl", "8f", 0.1086, 0.4186, 0.1402], ["Cl", "8f", 0.1349, 0.0367, -0.0001], ["Cl", "8f", 0.1591, 0.2737, 0.6645]], "relaxed_in": "r²SCAN+U+rVV10 (U = 2.3 eV on Co)", "starting_structure": "a calculated one from the Alexandria database"}, "ground_state": {"method": "r²SCAN+U+rVV10", "program": "dft", "energy_above_hull_meV_per_atom": 45}, "notes_on_the_results": {"notes": ["By their coarse meshes of k-points, the list's energies can be several meV off.", "Spins are opposed in all of the Co–Co pairs at 4.08 Å and in all at 4.90 Å. The spins form alternating (001) layers, 3.4 Å apart.", "This is the lowest state found from 11 collinear starts. The list's distances and energies, per Co, are from rougher runs with fewer k-points, on the structure relaxed from parallel spins. With the two compared states relaxed and with the full k-points, this state lies 13.8 meV per Co below parallel spins. The list leaves out further states, from −6.8 up.", "The electrons with a U may settle in several states, and this is the lowest that a search found in this cell."]}}